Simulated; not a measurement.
{"formula": "CsNaPaCl6", "space_group": "P-31c", "property": "lattice thermal conductivity", "of": {"temperature_K": 300}, "method": {"name": "harmonic phonons by finite displacements in r²SCAN+rVV10", "program": "Our DFT code for the forces and phonopy 4.13 for the interpolation, with our own scripts for the force constants and sums", "known_error": "In our tests of r²SCAN, 11 of 136 crystals with a measured structure had an imaginary mode, and in 7 crystals whose lowest mode was at 20i to 73i cm⁻¹, VASP's lay within 9 cm⁻¹ of it."}, "notes": ["The vibrations are calculated without spin–orbit coupling, which can shift them with such heavy atoms.", "The remaining notes are on the crystal's structure and ground state.", "Few compounds of Pa have been made, so a missing competing phase is likelier than usual.", "A partly filled 5f shell has several states in r²SCAN, and a calculation can end in one that is up to 0.1 eV per atom above the lowest, with another gap and another ranking of the magnetic orders.", "r²SCAN puts the filled 5f levels of protactinium too high and the empty ones too low, so the real gap may be much wider than r²SCAN's, as it was by 1.5 to 2 eV in our tests of three dioxides.", "With spin–orbit coupling a gap in r²SCAN+rVV10 is usually too narrow, so it needn't be nearer the real one than the gap without.", "r²SCAN+rVV10 can choose the wrong magnetic order, or give one to a crystal that really has none."], "caution": "Some of these results are doubtful; see the notes after them.", "structure": {"cell": {"a": 7.071, "c": 15.026}, "sites": [["Cs", "2b", 0, 0, 0], ["Na", "2c", "1/3", "2/3", 0.25], ["Pa", "2d", "2/3", "1/3", 0.25], ["Cl", "12i", 0.0129, 0.3764, 0.648]], "relaxed_in": "r²SCAN+rVV10", "starting_structure": "a calculated one from the Alexandria database"}, "values": {"conductivity_W_per_m_K": null}, "ground_state": {"method": "r²SCAN+rVV10", "program": "our DFT code", "energy_above_hull_meV_per_atom": 40, "magnetic_order": "ferromagnetic", "kind_of_order_is_decided_in_this_method": false}, "notes_on_the_results": {"notes": ["No conductivity was calculated, since the Boltzmann equation needs every phonon to be real.", "There are imaginary modes at 2 of the 4 wavevectors that were calculated. The lowest calculated mode is 15i cm⁻¹ at M. It has 54% of its kinetic energy on Cl, 26% on Pa and 17% on Cs, and moves the atoms mostly perpendicular to c. Cl moves furthest. So the crystal would probably distort at 0 K, unless zero-point motion prevents it. Heat can make such a structure stable, which harmonic phonons can't show.", "The remaining notes are on the crystal's structure and ground state.", "The ground state's moments on protactinium are the spins alone, without the orbital moments that spin–orbit coupling brings. The real moments on protactinium, and their order, may be quite different, or they may vanish.", "The magnetic order is undecided, since the lowest states are too close to rank with confidence. The spins lie 7.1 Å or more apart and hardly couple, so they would be paramagnetic at all but the lowest temperatures."]}, "run_times": {"this_property": ["Our DFT code, r²SCAN+rVV10 single point, 48 runs (spin-polarised): from 44 s (18 atoms, 72 k-points) to 21 min (36 atoms, 36 k-points) on 16 vCPUs, summing to 8.3 h.", "Our DFT code, PBEsol+U single point, 4 runs (18 atoms, spin-polarised): from 10 s (12 k-points, light settings) to 45 s (32 k-points) on 4 vCPUs, summing to 99 s.", "Our DFT code, PBEsol+U search for the lowest filling of the orbitals, 2 runs (18 atoms, 4 k-points, spin-polarised, light settings): 7 to 20 s each on 4 vCPUs.", "Our DFT code, PBEsol+U relaxation, 2 runs (18 atoms, spin-polarised): 24 s (75 k-points, 2 steps) and 49 s (32 k-points, 8 steps) on 16 vCPUs (AMD EPYC).", "Our DFT code, PBEsol+U single point with band energies, 2 runs (18 atoms, 75 k-points, spin-polarised): 24 s (bands at 32 k-points) and 43 s (bands at 6 k-points) on 16 vCPUs.", "Our DFT code, PBEsol+U DFPT permittivity and Born charges with their ground state (18 atoms, 32 k-points, spin-polarised): 2.6 min on 16 vCPUs (AMD EPYC).", "phonopy, phonon spectrum and thermal properties from given force constants (18 atoms): 4 s on 4 vCPUs (AMD EPYC).", "phonopy, phonon density of states from given force constants (18 atoms): 3 s on 4 vCPUs (AMD EPYC).", "Together these used 135 vCPU-hours."]}}